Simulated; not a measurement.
{"formula": "Ca6Au3N", "space_group": "P2_1/c", "property": "electric field gradients and quadrupole couplings", "method": {"name": "r²SCAN", "program": "dft", "known_error": "These runs use's own PAW data, which differ from the ground state's."}, "notes": ["The gradients are for atoms at rest. Vzz is the tensor's principal value of largest size. A coupling is the size of eQVzz/h, for the isotope's tabulated quadrupole moment Q (Stone, IAEA, INDC(NDS)-0833, 2021). A site's number counts its element's sites in the structure's order.", "Spin–orbit coupling is left out, which can move the gradients at and beside Au. In our tests it moved some heavy elements' by next to nothing, and Bi's in Bi₂Se₃ by over half."], "caution": "Some of these results are doubtful; see the notes after them.", "structure": {"cell": {"a": 6.882, "b": 7.539, "c": 11.838, "beta": 122.61}, "sites": [["Ca", "4e", 0.1538, 0.1642, 0.4472], ["Ca", "4e", 0.2854, 0.7131, 0.438], ["Ca", "4e", 0.3992, 0.0381, 0.2723], ["Au", "2a", 0, 0, 0], ["Au", "4e", 0.2023, 0.095, 0.7431], ["N", "2d", 0.5, 0, 0.5]], "relaxed_in": "r²SCAN", "starting_structure": "a calculated one from the Alexandria database"}, "values": {"sites": {"Ca1": {"Vzz_1e21_V_per_m2": -4.44, "asymmetry": 0.11, "isotope": "43Ca", "quadrupole_coupling_size_MHz": 4.38, "highest_NQR_line_MHz": 0.938}, "Ca2": {"Vzz_1e21_V_per_m2": -4.69, "asymmetry": 0.18, "isotope": "43Ca", "quadrupole_coupling_size_MHz": 4.63, "highest_NQR_line_MHz": 0.989}, "Ca3": {"Vzz_1e21_V_per_m2": -4.9, "asymmetry": 0.44, "isotope": "43Ca", "quadrupole_coupling_size_MHz": 4.84, "highest_NQR_line_MHz": 1.02}, "Au1": {"Vzz_1e21_V_per_m2": 2.19, "asymmetry": 0.86, "Vzz_axis": "at 79° to its shortest bond (to Ca)", "isotope": "197Au", "quadrupole_coupling_size_MHz": 29.0, "highest_NQR_line_MHz": 16.2}, "Au2": {"Vzz_1e21_V_per_m2": 8.81, "asymmetry": 0.56, "Vzz_axis": "at 15° to its shortest bond (to Ca)", "isotope": "197Au", "quadrupole_coupling_size_MHz": 117, "highest_NQR_line_MHz": 61.2}, "N": {"Vzz_1e21_V_per_m2": 0.86, "asymmetry": 0.59, "isotope": "14N", "quadrupole_coupling_size_MHz": 0.426, "highest_NQR_line_MHz": 0.382}}}, "ground_state": {"method": "r²SCAN", "program": "dft", "energy_above_hull_meV_per_atom": 49, "magnetic_order": "none"}, "notes_on_the_results": {"notes": ["At Au1, a coarser mesh of k-points changes the gradient by 18%.", "By Löwdin's projections in the DFT code, Au1's d orbitals hold 9.69 electrons, and dxy + dx²−y² − (dxz + dyz)/2 − dz² is 0.00, with z along the axis of Vzz; Au2's d orbitals hold 9.71 electrons, and dxy + dx²−y² − (dxz + dyz)/2 − dz² is +0.01, with z along the axis of Vzz. These counts move charge from anions to cations, so they compare only between sites with like neighbours, and to about 0.03 electron. A positive imbalance makes Vzz more positive, but uneven p orbitals, which aren't counted, often outweigh it.", "The gradient at Au1 and Au2 is less sure than the known error says. Those of linear gold(I) were 11 to 38% too small, and those of square-planar gold(III) up to 1.9 mm/s off, most of all where the measured one is near zero.", "At Ca1, Ca2, Ca3 and N, a coarser mesh of k-points may change the gradient by up to a quarter, or by 0.04 × 10²¹ V/m² where it is small.", "Where the asymmetry is near 1, Vzz's sign and axis say little."]}, "run_times": {"this_property": ["r²SCAN single point with electric field gradients (20 atoms, 400 k-points): 68 s on 16 vCPUs (Intel Xeon).", "r²SCAN single point with electric field gradients on a coarser k-mesh as a check (20 atoms, 180 k-points): 3.2 min on 4 vCPUs (Intel Xeon).", "r²SCAN single point (20 atoms, 180 k-points): 43 s on 16 vCPUs (AMD EPYC).", "Together these used 43 vCPU-minutes."]}}